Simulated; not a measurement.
{"formula": "TiCoP", "space_group": "Pnma", "property": "plasma frequency and Fermi velocity", "method": {"name": "r²SCAN", "program": "The DFT code and BoltzTraP2 26.3.1", "known_error": "In our tests on 28 metals, its plasma frequencies missed the measured ones by 13% in the median and were mostly too high, most of all in the magnets Fe and FeSn, at 1.7 and 2.6 times the measured."}, "notes": ["BoltzTraP2 interpolated the bands from 610 irreducible k-points. The sums over the Fermi surface are at 300 K, without spin–orbit coupling. The plasma frequency is Drude's, unscreened. All electrons are taken to have one mean free path λ, which isn't calculated. Correlations that make electrons heavier are left out."], "caution": "Some of these results are doubtful; see the notes after them.", "values": {"plasma_frequency_eV": 1.06, "rms_fermi_velocity_1e5_m_per_s": 1.85, "resistivity_times_mean_free_path_1e-16_ohm_m2": 92.0, "lowest_plasma_frequency_eV": 0.95, "highest_plasma_frequency_eV": 1.15, "resistivity_times_mean_free_path_along_best_axis_1e-16_ohm_m2": 76.7, "resistivity_times_mean_free_path_along_worst_axis_1e-16_ohm_m2": 104}, "structure": {"cell": {"a": 6.001, "b": 3.532, "c": 6.789}, "sites": [["Ti", "4c", 0.0234, 0.25, 0.1791], ["Co", "4c", 0.1388, 0.25, 0.5627], ["P", "4c", 0.2678, 0.25, 0.8795]], "relaxed_in": "r²SCAN", "starting_structure": "a calculated one from the Materials Project"}, "ground_state": {"method": "r²SCAN", "program": "dft", "energy_above_hull_meV_per_atom": 0, "magnetic_order": "none"}, "notes_on_the_results": {"notes": ["The plasma frequency is 1.15 eV along b, 1.06 along c and 0.95 along a, with a root mean square of 1.06.", "The resistivity times λ is 76.7 × 10⁻¹⁶ Ω m² along b, 101 along c and 104 along a, with a harmonic mean of 92.0.", "In this method it has few carriers, whose number rests on a slight overlap of the bands, so these figures are only rough."]}, "run_times": {"this_property": ["r²SCAN single point with band energies, 5 runs (12 atoms, 320 k-points): from 9 s (bands at 99 k-points) to 30 s (bands at 610 k-points) on 16 vCPUs (AMD EPYC), summing to 84 s.", "BoltzTraP2, band interpolation and Boltzmann transport, 3 runs (12 atoms, 6 bands): from 3 s (99 irreducible k-points) to 5 s (610 irreducible k-points) on 4 vCPUs (AMD EPYC), summing to 11 s.", "Together these used 23 vCPU-minutes."]}}